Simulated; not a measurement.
{"property": "core-level binding energies and their shifts (XPS)", "surface": "Mo(110), with half a layer of O in threefold hollows (2×1)", "species": "HfCp(NMe2)3 ((cyclopentadienyl)tris(dimethylamido)hafnium), after a reaction on the surface. It is split into C9H17HfN2 (bonded to the surface's Mo and O) and C2H6N (bonded to the surface's Mo). Within the adsorbate 1 Hf–N bond opened.", "structure_from": "r²SCAN+rVV10 in our DFT code relaxed it, after a search with a learned potential. That search was for the whole adsorbate and met this product on the way, so other products may lie lower, and the barrier to it wasn't calculated. In that functional it lies at -3.40 eV from the clean slab and the free adsorbate.", "series": ["Core levels of the products of the adsorption of compounds of Hf on Mo(110), with half a layer of O in threefold hollows (2×1), changing the ligands", "Core levels of the products of the adsorption of HfCp(NMe2)3 on metals with adsorbed O, changing the metal, with its usual cover of O", "Core levels of the products of the adsorption of HfCp(NMe2)3 on the metals, nitrides and oxides that meet in selective deposition, changing the surface"], "slab": "The slab was cut from the bulk crystal, with 4 atomic layers. The lowest 2 are held at the bulk's places. Here its cell has 64 Mo, 8 O, Hf, 11 C, 23 H and 3 N in all, on 1.12 nm², which makes 0.89 of the added species per nm². The pattern of O is borrowed from W(110).", "definition": "A binding energy is the energy that takes one electron out of that atom's core shell, with the other electrons relaxed and the nuclei held, as in the main line of an X-ray photoelectron spectrum (XPS). It counts from the Fermi level. For a shift from a gas, the clean face's work function is added. A shift is this line less the other, so that a positive one is a higher binding energy. Its initial-state part is the change in the depth of the shell's Kohn–Sham level without a hole, and its final-state part is the rest, which is negative where the hole is better screened. Satellites, multiplets and vibrations are left out.", "method": "Plane-wave PAW DFT in VASP 6.6.1, in r²SCAN, RPBE and PBEsol, all on that one structure, with a cutoff of 450 eV, real-space projectors, Gaussian smearing of 0.15 eV, a Γ-centred 3×3 mesh, and the Coulomb kernel cut off across the vacuum. The PAW files are Mo_sv, O, Hf_sv_GW, C, H and N_GW. Each energy is the difference of two self-consistent total energies, with and without the hole (ΔSCF). The hole is spherical and has no spin, and the rest of the core is frozen. The runs have no spin. The electron goes to the Fermi level. Our own classical correction, for a charge and its mirror image with the calculated dipole, takes out the repulsion of the hole's periodic images. Charges are Bader's, from critic2, and count the hole's own. They're only a rough guide to a shift, since a hole makes its atom's basin swell, and the border between two atoms of one element moves easily. So a species' gain of Bader electrons overstates what the hole draws from the slab, most of all where its atom is bonded to the surface. A bond here is a distance within about 0.4 Å of the sum of two covalent radii.", "scale": "The calculation gives only differences, so each functional is made to match one measured line of each element, which no shift depends on: Hf 4f7/2 at 14.2 eV from the Fermi level in hafnium (as given by the X-Ray Data Booklet); N 1s at 405.52 eV in NH3 gas (as given by Jana and Herbert, 2023); C 1s at 290.84 eV in CH4 gas (as given by Wang and Chong, 2025); Mo 3d5/2 at 227.9 eV from the Fermi level in molybdenum (as given by the X-Ray Data Booklet); O 1s at 539.9 eV in H2O gas (as given by Ozaki et al., 2016).", "known_errors": "Our lab check was on faces of metals, clean and with atoms or small molecules. r²SCAN missed 19 measured shifts of the substrate's own top atoms by 0.07 eV on average, or 20% of their mean size (RPBE by 0.06 eV and PBEsol by 0.06 eV), and by 0.1 at most, and had the right sign in 15 of the 15 of 0.2 eV or more. It missed 34 binding energies by 0.20 eV on average, or 0.05% (RPBE by 0.26 eV and PBEsol by 0.27 eV), and by 0.7 at most. In a change of those from one species or surface to another it missed by 0.29 eV, or 23% of the changes' mean size. That met our own marks. It had no case like this one, with such a species on this sort of substrate, so these values' errors may be larger. A transition metal's own line in a compound is less sure: r²SCAN missed 6 measured shifts of Ti, Cr, Fe and Co between gases by 0.45 eV on average, or 18% (HSE06 by 0.30 eV). The scale of Hf is set in a metallic crystal, and carries over to other materials less well. On such scales r²SCAN's binding energies of gases were off from measurements by -0.1 to +0.1 eV for Sn, -1.2 to -0.3 eV for Ti, -1.1 to -0.3 eV for Cr, +0.3 to +0.4 eV for Fe and +0.2 to +0.9 eV for Co (at most 0.3%), and no other element was tested. A distance between such a line and another element's has that error too, and shifts between like compounds should be surer. On the molecules by which we chose the PAW files, r²SCAN's shifts differed on average from those of all-electron PySCF, whose whole core relaxes, by 0.04 eV for Hf (2%; 3 molecules; 0.25 eV in the final-state part alone), 0.04 eV for N (1%; 8 molecules; 0.02 eV in the final-state part alone), 0.05 eV for C (1%; 10 molecules; 0.03 eV in the final-state part alone), 0.17 eV for Mo (3%; 4 molecules; 0.04 eV in the final-state part alone) and 0.03 eV for O (2%; 8 molecules; 0.05 eV in the final-state part alone). In tests on Al, Cu or Ru, a line moved by 0.02 eV on average and 0.07 at most with the holes twice as far apart, at the same coverage (6 holes, in PBEsol); by 0.01 eV on average and 0.02 at most with a finer k-mesh (6 holes, in PBEsol); by 0.04 eV on average and 0.14 at most with a cutoff of 600 eV and exact projectors (6 holes, in r²SCAN). At the top of a tall species the holes' distance moved one by 0.11 eV. No thicker slab of a metal was tested. No shift of a surface species from a free molecule was checked against measurements, and such a one also has the error of the face's vacuum level. The lines are for this coverage, and include the field of the species in the other cells. In three PBEsol tests outside metals, a quarter of the coverage moved a line by 0.14 to 0.37 eV, or 14 to 27% of the species' change to the vacuum level. A line also depends on its structure: bonds 0.02 Å shorter moved one molecule's Hf 4f by 0.22 eV.", "substrate": {"about": "Its own lines are of a hole in a supercell of 64 atoms of the bulk crystal, at the slab's calculated lattice. The scales' crystals have lattices of their own, so even a pure metal's line can differ a little from the one that sets its scale.", "binding_energy_eV": {"Mo 3d5/2": {"r²SCAN": 227.9, "RPBE": 227.9, "PBEsol": 227.9}}, "clean_face's_work_function_eV": {"r²SCAN": 5.09, "RPBE": 4.9, "PBEsol": 5.16}, "work_function_with_the_species_in_r²SCAN_eV": 3.62}, "lines": [{"line": "Hf 4f7/2", "atom": "Hf1", "which_is": "Hf in C9H17HfN2, bonded to 2 N and 5 C, and to 2 O of the surface", "atoms_like_it_with_itself": 1, "bond_lengths_ang": {"N": [2.07, 2.23], "C": [2.5, 2.52, 2.57, 2.57, 2.61], "surface O": [2.13, 2.19]}, "height_over_the_clean_face's_outermost_heavy_atom_ang": 1.8, "binding_energy_eV": {"r²SCAN": 16.01, "RPBE": 15.86, "PBEsol": 15.72}, "shifts": [{"from": "free HfCp(NMe2)3's Hf bonded to 3 N and 5 C", "eV": {"r²SCAN": 0.66, "RPBE": 0.53, "PBEsol": 0.71}, "initial-state_part_in_r²SCAN_eV": 2.51, "final-state_part_in_r²SCAN_eV": -1.85}], "in_r²SCAN": {"bader_charge_without_and_with_the_hole_e": [2.32, 2.19], "species'_gain_of_bader_electrons_with_the_hole": 0.79, "correction_for_the_hole's_images_already_included_eV": -0.03}}, {"line": "N 1s", "atom": "N2", "which_is": "N in C2H6N, bonded to 2 C, and to 2 Mo of the surface", "atoms_like_it_with_itself": 1, "bond_lengths_ang": {"C": [1.46, 1.47], "surface Mo": [2.15, 2.22]}, "height_over_the_clean_face's_outermost_heavy_atom_ang": 0.7, "binding_energy_eV": {"r²SCAN": 398.33, "RPBE": 398.4, "PBEsol": 398.57}, "shifts": [{"from": "free HfCp(NMe2)3's N bonded to 2 C and Hf (the mean of 3 such atoms, at 402.88 eV in r²SCAN, which lie from 402.71 to 402.98)", "eV": {"r²SCAN": 0.55, "RPBE": 0.48, "PBEsol": 0.65}, "initial-state_part_in_r²SCAN_eV": 2.91, "final-state_part_in_r²SCAN_eV": -2.36}], "in_r²SCAN": {"bader_charge_without_and_with_the_hole_e": [-1.19, -1.18], "species'_gain_of_bader_electrons_with_the_hole": 0.62, "correction_for_the_hole's_images_already_included_eV": -0.01}}, {"line": "C 1s", "atom": "C3", "which_is": "C in C2H6N, bonded to 3 H and N", "atoms_like_it_with_itself": 2, "bond_lengths_ang": {"H": [1.09, 1.1, 1.1], "N": [1.47]}, "height_over_the_clean_face's_outermost_heavy_atom_ang": 1.7, "binding_energy_eV": {"r²SCAN": 285.24, "RPBE": 285.22, "PBEsol": 285.18}, "shifts": [{"from": "free HfCp(NMe2)3's C bonded to 3 H and N", "eV": {"r²SCAN": -0.42, "RPBE": -0.54, "PBEsol": -0.4}, "initial-state_part_in_r²SCAN_eV": 1.73, "final-state_part_in_r²SCAN_eV": -2.15}], "in_r²SCAN": {"bader_charge_without_and_with_the_hole_e": [0.28, -0.78], "species'_gain_of_bader_electrons_with_the_hole": 0.52, "range_of_the_like_atoms'_initial-state_shifts_from_this_one_eV": [0.0, 0.19], "correction_for_the_hole's_images_already_included_eV": -0.02}}, {"line": "N 1s", "atom": "N4", "which_is": "N in C9H17HfN2, bonded to 2 C and Hf, and to Mo of the surface", "atoms_like_it_with_itself": 1, "bond_lengths_ang": {"C": [1.47, 1.48], "Hf": [2.23], "surface Mo": [2.36]}, "height_over_the_clean_face's_outermost_heavy_atom_ang": 1.5, "binding_energy_eV": {"r²SCAN": 398.16, "RPBE": 398.22, "PBEsol": 398.37}, "shifts": [{"from": "free HfCp(NMe2)3's N bonded to 2 C and Hf (the mean of 3 such atoms, at 402.88 eV in r²SCAN, which lie from 402.71 to 402.98)", "eV": {"r²SCAN": 0.38, "RPBE": 0.3, "PBEsol": 0.44}, "initial-state_part_in_r²SCAN_eV": 2.51, "final-state_part_in_r²SCAN_eV": -2.13}], "in_r²SCAN": {"bader_charge_without_and_with_the_hole_e": [-1.26, -1.2], "species'_gain_of_bader_electrons_with_the_hole": 0.53, "correction_for_the_hole's_images_already_included_eV": -0.03}}, {"line": "N 1s", "atom": "N5", "which_is": "N in C9H17HfN2, bonded to 2 C and Hf", "atoms_like_it_with_itself": 1, "bond_lengths_ang": {"C": [1.45, 1.46], "Hf": [2.07]}, "height_over_the_clean_face's_outermost_heavy_atom_ang": 2.9, "doubt": "With a hole in every cell the work function is under 2 eV, so the species probably draws too many electrons. In one such test, putting the holes twice as far apart cut those by 30%, and the line by 0.11 eV.", "binding_energy_eV": {"r²SCAN": 397.92, "RPBE": 397.96, "PBEsol": 398.1}, "shifts": [{"from": "free HfCp(NMe2)3's N bonded to 2 C and Hf (the mean of 3 such atoms, at 402.88 eV in r²SCAN, which lie from 402.71 to 402.98)", "eV": {"r²SCAN": 0.14, "RPBE": 0.04, "PBEsol": 0.17}, "initial-state_part_in_r²SCAN_eV": 1.73, "final-state_part_in_r²SCAN_eV": -1.59}], "in_r²SCAN": {"bader_charge_without_and_with_the_hole_e": [-1.26, -1.18], "species'_gain_of_bader_electrons_with_the_hole": 0.53, "correction_for_the_hole's_images_already_included_eV": -0.11}}, {"line": "C 1s", "atom": "C6", "which_is": "C in C9H17HfN2, bonded to H, 2 C and Hf", "atoms_like_it_with_itself": 5, "bond_lengths_ang": {"H": [1.08], "C": [1.41, 1.42], "Hf": [2.57]}, "height_over_the_clean_face's_outermost_heavy_atom_ang": 2.8, "binding_energy_eV": {"r²SCAN": 284.8, "RPBE": 284.77, "PBEsol": 284.82}, "shifts": [{"from": "free HfCp(NMe2)3's C bonded to H, 2 C and Hf", "eV": {"r²SCAN": -0.04, "RPBE": -0.16, "PBEsol": -0.01}, "initial-state_part_in_r²SCAN_eV": 1.52, "final-state_part_in_r²SCAN_eV": -1.56}], "in_r²SCAN": {"bader_charge_without_and_with_the_hole_e": [-0.13, -1.29], "species'_gain_of_bader_electrons_with_the_hole": 0.57, "range_of_the_like_atoms'_initial-state_shifts_from_this_one_eV": [-0.04, 0.09], "correction_for_the_hole's_images_already_included_eV": -0.07}}, {"line": "C 1s", "atom": "C7", "which_is": "C in C9H17HfN2, bonded to 3 H and N", "atoms_like_it_with_itself": 4, "bond_lengths_ang": {"H": [1.08, 1.1, 1.1], "N": [1.48]}, "height_over_the_clean_face's_outermost_heavy_atom_ang": 2.1, "binding_energy_eV": {"r²SCAN": 285.09, "RPBE": 285.11, "PBEsol": 285.05}, "shifts": [{"from": "free HfCp(NMe2)3's C bonded to 3 H and N", "eV": {"r²SCAN": -0.56, "RPBE": -0.66, "PBEsol": -0.52}, "initial-state_part_in_r²SCAN_eV": 1.3, "final-state_part_in_r²SCAN_eV": -1.86}], "in_r²SCAN": {"bader_charge_without_and_with_the_hole_e": [0.29, -0.81], "species'_gain_of_bader_electrons_with_the_hole": 0.47, "range_of_the_like_atoms'_initial-state_shifts_from_this_one_eV": [-0.01, 0.24], "correction_for_the_hole's_images_already_included_eV": -0.04}}, {"line": "Mo 3d5/2", "atom": "Mo8", "which_is": "surface Mo bonded to O and 10 Mo, and to N of the species", "atoms_like_it_with_itself": 2, "bond_lengths_ang": {"O": [2.05], "Mo": "2.59 to 3.24", "species N": [2.15]}, "height_over_the_clean_face's_outermost_heavy_atom_ang": -1.1, "binding_energy_eV": {"r²SCAN": 228.19, "RPBE": 228.14, "PBEsol": 228.13}, "shifts": [{"from": "the substrate's own line", "eV": {"r²SCAN": 0.3, "RPBE": 0.25, "PBEsol": 0.24}, "initial-state_part_in_r²SCAN_eV": 0.38, "final-state_part_in_r²SCAN_eV": -0.08}], "in_r²SCAN": {"bader_charge_without_and_with_the_hole_e": [0.65, 0.2], "correction_for_the_hole's_images_already_included_eV": 0.0}}, {"line": "O 1s", "atom": "O9", "which_is": "surface O bonded to 3 Mo, and to Hf of the species", "atoms_like_it_with_itself": 2, "bond_lengths_ang": {"Mo": [2.07, 2.1, 2.15], "species Hf": [2.19]}, "height_over_the_clean_face's_outermost_heavy_atom_ang": 0.2, "binding_energy_eV": {"r²SCAN": 530.71, "RPBE": 530.74, "PBEsol": 530.99}, "in_r²SCAN": {"bader_charge_without_and_with_the_hole_e": [-1.2, -0.8], "range_of_the_like_atoms'_initial-state_shifts_from_this_one_eV": [0.0, 0.09], "correction_for_the_hole's_images_already_included_eV": 0.0}}, {"line": "Mo 3d5/2", "atom": "Mo10", "which_is": "surface Mo bonded to 2 O and 10 Mo, and to N of the species", "atoms_like_it_with_itself": 1, "bond_lengths_ang": {"O": [2.05, 2.16], "Mo": "2.59 to 3.28", "species N": [2.22]}, "height_over_the_clean_face's_outermost_heavy_atom_ang": -1.0, "binding_energy_eV": {"r²SCAN": 228.41, "RPBE": 228.36, "PBEsol": 228.36}, "shifts": [{"from": "the substrate's own line", "eV": {"r²SCAN": 0.52, "RPBE": 0.47, "PBEsol": 0.47}, "initial-state_part_in_r²SCAN_eV": 0.61, "final-state_part_in_r²SCAN_eV": -0.09}], "in_r²SCAN": {"bader_charge_without_and_with_the_hole_e": [0.81, 0.35], "correction_for_the_hole's_images_already_included_eV": 0.0}}], "agreement_of_the_functionals": {"shifts_whose_sign_they_agree_on": 7, "shifts_whose_sign_they_disagree_on": 0, "other_shifts_within_0.1_eV_of_zero_in_one_or_more": 2, "their_mean_span": "0.13 eV, or 33% of the shifts' mean size"}, "clean_face's_top_atoms'_binding_energies_in_r²SCAN_eV": ["O bonded to 3 Mo, 0.0 Å deep: 530.12", "Mo bonded to 2 O and 10 Mo, 1.1 Å deep: 228.29", "Mo bonded to O and 10 Mo, 1.2 Å deep: 228.05", "Mo bonded to 14 Mo, 3.4 Å deep: 228.01"], "structure": {"about": "In Å, with z along the outward normal. The atoms with lines are numbered, and the rest of the species and the slab's nearest atoms follow.", "cell_ang": [[10.891, 0.0, 0.0], [-3.63, 10.268, 0.0], [0.0, 0.0, 23.0]], "atoms": ["Hf1 0.00 0.00 0.00", "N2 2.07 3.51 -1.06", "C3 2.52 2.51 -0.10", "N4 -0.77 -2.07 -0.30", "N5 1.65 -0.44 1.17", "C6 -2.31 0.40 1.04", "C7 0.20 -3.00 0.33", "Mo8 3.26 3.27 -2.83", "O9 1.15 -0.93 -1.61", "Mo10 0.68 3.15 -2.75", "C -1.37 0.24 2.09", "C -0.50 1.36 2.06", "C -0.90 2.19 0.99", "C -2.03 1.60 0.38", "H -1.34 -0.57 2.80", "H 0.32 1.55 2.72", "H -0.44 3.11 0.66", "H -2.58 2.00 -0.46", "H -3.14 -0.25 0.82", "C 2.98 -0.72 0.64", "C 1.73 -0.65 2.60", "H 3.74 -0.11 1.15", "H 3.25 -1.78 0.80", "H 3.06 -0.52 -0.43", "H 0.77 -0.59 3.10", "H 2.15 -1.64 2.82", "H 2.41 0.08 3.08", "C 1.93 4.75 -0.30", "H 1.84 2.43 0.75", "H 2.62 1.53 -0.56", "H 3.52 2.79 0.28", "H 1.48 5.57 -0.89", "H 1.25 4.61 0.55", "H 2.91 5.09 0.07", "C -2.06 -2.50 0.25", "H -2.07 -2.35 1.34", "H -2.90 -1.97 -0.19", "H -2.21 -3.57 0.07", "H 1.22 -2.78 0.05", "H -0.03 -4.03 0.04", "H 0.11 -2.93 1.42", "O 4.75 4.14 -1.71", "O -0.81 4.13 -1.73", "Mo 1.54 0.60 -2.95", "Mo 2.45 -1.94 -2.91", "O 0.17 1.39 -1.60", "Mo -0.45 -1.94 -2.64", "O -1.64 6.69 -1.80", "Mo 2.31 5.87 -3.02", "O 3.73 6.66 -1.83", "O -4.43 -1.04 -1.78", "Mo 4.15 0.74 -2.98", "Mo -0.29 5.73 -2.93", "Mo -3.01 -1.97 -2.92", "Mo 4.27 4.50 -5.10", "Mo 2.41 1.96 -5.15", "Mo 6.10 3.18 -2.90", "Mo -2.18 3.28 -2.96", "Mo -0.29 1.92 -5.13", "Mo 1.52 4.48 -5.14", "O 5.59 1.53 -1.77", "Mo 7.76 5.87 -2.97", "Mo -3.89 0.61 -2.91", "Mo 5.17 5.72 -2.91", "Mo -1.31 0.76 -3.01"]}, "run_times": ["the ground state of a slab in VASP, in PBEsol and then RPBE and then r²SCAN (110 atoms): 2,562 s on 16 vCPUs (Intel Xeon).", "a core hole of a slab in VASP, in PBEsol and then RPBE and then r²SCAN, 10 runs (110 atoms): 3,054 to 5,563 s each on 16 vCPUs (AMD EPYC, Intel Xeon)."]}